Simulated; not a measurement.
{"material": "amorphous In₅₄Sn₄₆ oxide", "nominal_atomic_percent": {"In": 19.78, "O": 63.37, "Sn": 16.85}, "how_its_cells_were_made": "The learned potential PET-MAD-S 1.6 cooled 6 melts of about 101 atoms (starting temperature 3500 to 4000 K) at 77 to 250 K/ps, with its pressure corrected to DFT's, to 45% of their starting temperature, and then to 300 K in a few ps. VASP, in r²SCAN+rVV10 without spin, then relaxed each glass's atoms and volume at 0 K. Springs kept the hot anions from pairing. So fast a quench leaves more disorder than a real glass has, and the composition may really crystallise or unmix.", "cells": 6, "density": {"method": "The volume that VASP's r²SCAN+rVV10 gave after the learned potential's quench.", "known_error": "It was 4% from the measured density (root mean square) in 45 oxide glasses and dense films.", "g_per_cm3": 6.73}, "thermal_conductivity": {"method": "Calculated by the harmonic theory of Allen and Feldman, in r²SCAN+rVV10 without spin, by our plane-wave PAW DFT code. That relaxed each cell's atoms again at its volume, to 0.003 eV/Å, and found its force constants by perturbation theory, at 500 eV and Γ. They were interpolated to 4×4×4 wavevectors, with the long-ranged forces of the Born charges. A mode's diffusivity sums its couplings to the others by the heat flux, and we gave that sum's delta function a Gaussian's standard deviation of 1 meV, which is four spacings of the lower half of the modes. The modes have Bose–Einstein statistics, and the structure is frozen at every temperature. Anharmonicity, the long free paths of sound waves, any electrons' heat and a film's interfaces are left out.", "known_error": "It usually reads low, and it failed its check on films. For about 55 bulk oxide glasses at room temperature, it gave a median 0.8 of the measured value, and 0.65 to 1.1 for eight in ten. About a quarter of those were measured as diffusivities, which we multiplied by our own heat capacities. For 19 oxide and nitride films the median was 0.8 too, but that range was 0.5 to 1.6, and it predicted the changes between one laboratory's films no better than assuming none. In–Zn and In–Ga–Zn oxides read 0.45 to 0.75, and no oxide of Hf or Zr could be checked. Other temperatures are nearly unchecked, and the cold values can be much lower still, as Si₃N₄'s was at 100 K.", "numerical_tests": "In tests on three to fourteen oxide cells each, other k-points, a higher cutoff or HSE06 moved the value at 300 K by under 2%. Twice the atoms moved Al₂O₃'s by 2%, and SiO₂'s by −1 ± 8%. VASP's force constants, with our own sum, agreed within 3% in two cells.", "cautions": ["Some of these results are doubtful; see the notes after them."], "at_300_k_w_per_m_k": 0.802, "its_standard_error_over_the_cells": 0.01, "by_cell_at_300_k_w_per_m_k": {"1": 0.81, "2": 0.829, "3": 0.825, "4": 0.784, "5": 0.808, "6": 0.756}, "thermal_diffusivity_at_300_k_mm2_per_s": 0.326, "by_temperature_w_per_m_k": {"100 K": 0.444, "150 K": 0.586, "200 K": 0.685, "250 K": 0.754, "300 K": 0.802, "400 K": 0.86, "500 K": 0.892, "600 K": 0.911}, "notes_on_the_results": {"cautions": ["In cell 5, some interpolated modes away from Γ are imaginary, and are left out."]}}, "minimum_thermal_conductivity": {"method": "Cahill and Pohl's formula, for comparison, with the speeds of sound from Voigt's averages of VASP's r²SCAN+rVV10 elastic constants. For those a learned potential proposed how the ions follow a strain.", "known_error": "For about 75 oxides and nitrides, the value at 300 K was a median 1.0 times the measured one, and 0.7 to 1.6 for eight in ten. Such cells' Young's moduli average about a fifth under the measured ones, so the speeds are probably a tenth low.", "longitudinal_and_transverse_speeds_km_per_s": [5.05, 2.53], "at_300_k_w_per_m_k": 0.91, "at_high_temperature_w_per_m_k": 1.0}, "thermodynamics": {"method": "Our harmonic sums over the same r²SCAN+rVV10 modes of our DFT code, at constant volume.", "known_error": "They weren't checked against measurements. They leave out anharmonicity, expansion, the glass transition and the configurational entropy.", "heat_capacity_j_per_g_k": {"100 K": 0.161, "150 K": 0.235, "200 K": 0.292, "250 K": 0.335, "300 K": 0.365, "400 K": 0.404, "500 K": 0.426, "600 K": 0.439}, "vibrational_entropy_at_300_k_j_per_k_and_mole_of_atoms": 21.2, "zero_point_energy_mev_per_atom": 64.3}, "vibrations": {"method": "Our sums over the same harmonic r²SCAN+rVV10 modes and Allen–Feldman diffusivities of our DFT code, with the cells pooled. A participation ratio is 1 where all atoms share a mode's energy equally.", "known_error": "They weren't checked against measurements. In four cells of various glasses, VASP's wavenumbers agreed within about 5 cm⁻¹ (root mean square). So small a cell describes the lowest band poorly, and overstates a localised mode's participation ratio.", "columns": ["per cent of the modes", "their mean diffusivity in mm²/s", "per cent of the conductivity at 300 K", "their mean participation ratio at Γ", "per cent of the infrared intensity at Γ, by the Born charges of every cell"], "by_wavenumber_per_cm": {"0 to 50": [1.8, 0.881, 6.2, 0.19, 0.3], "50 to 100": [8.9, 0.48, 16.7, 0.26, 1.5], "100 to 150": [11.1, 0.433, 18.5, 0.31, 2.6], "150 to 200": [10.0, 0.391, 14.6, 0.37, 4.3], "200 to 250": [9.2, 0.305, 10.1, 0.39, 6.9], "250 to 300": [7.1, 0.216, 5.3, 0.35, 7.4], "300 to 350": [6.2, 0.201, 4.1, 0.28, 8.4], "350 to 400": [5.7, 0.216, 3.8, 0.26, 12.1], "400 to 450": [6.3, 0.257, 4.5, 0.26, 14.9], "450 to 500": [6.7, 0.29, 5.0, 0.29, 14.7], "500 to 550": [6.4, 0.275, 4.3, 0.28, 8.3], "550 to 600": [6.1, 0.236, 3.2, 0.24, 6.7], "600 to 650": [5.7, 0.2, 2.2, 0.2, 5.1], "650 to 700": [4.7, 0.137, 1.1, 0.14, 3.5], "700 to 750": [2.6, 0.071, 0.3, 0.07, 1.9], "750 to 800": [1.3, 0.035, 0.1, 0.04, 1.1], "800 to 850": [0.2, 0.003, 0.0, 0.02, 0.1], "850 to 900": [0.1, 0.014, 0.0, 0.01, 0.1]}}, "dielectric_response": {"method": "Perturbation theory in r²SCAN+rVV10 by our DFT code, on a shifted 2×2×2 mesh, with the ions' part from the harmonic modes at Γ. One soft mode can dominate that part in a cell, so these are medians over every cell.", "known_error": "These weren't themselves checked against measurements. In 356 oxide cells both constants were a median 2% above those of a method in VASP, whose static constant erred by about 25% against measured oxides. That one was 1.6 to 1.8 times too high for five of nine films with much La or Zr, and only 0.4 to 0.6 of the four highest measured constants, those of Nb₂O₅, SrTa₂O₆, LaLuO₃ and a bismuth borate.", "electronic_dielectric_constant": 4.39, "static_dielectric_constant": 17.4, "mean_born_charges_e": {"In": 3.35, "O": -2.12, "Sn": 4.03}}, "notes_on_the_results": {"remarks": ["1 of the 6 melts showed Bragg peaks at first, and ended amorphous only when cooled again, faster."]}, "run_times": ["r²SCAN+rVV10 relaxation, perturbation theory with a field and Allen–Feldman sums in our DFT code, 6 runs (101 atoms): 620 to 752 s each on 16 vCPUs (AMD EPYC)."]}